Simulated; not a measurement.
{"material": "LuB₂ on GaP(110)", "family": "metallic compounds on III–V and II–VI semiconductors", "design": {"semiconductor": "GaP", "face": "(110)", "contact": "LuB2"}, "name": "LuB₂ on GaP(110)", "semiconductor": "GaP", "semiconductor_face": "(110)", "contact": "LuB2", "contact_structure": "relaxed from COD 1510749", "contact_space_group": "P6/mmm", "spin": "none, so any magnetic order is left out", "terminating_element": null, "segregated_element": null, "method": "Periodic cells of alternating semiconductor and contact, each with two interfaces and its own orientation of the contact, which takes the strain. The learned potential PET-MAD chose each cell's endings and arrangement. Our DFT code then relaxed all but the semiconductor's middle in r²SCAN (PAW, 480 eV). A barrier joins r²SCAN's Fermi level to the bulk's HSE06 band edges through the electrostatic potential in that middle, with spin–orbit coupling in the valence edge. It and the interface energy are means of the cell's two interfaces. The interface energy is against the bulk semiconductor and the strained contact, whose strain energy is the learned potential's, at the chemical potentials given, which are in the middle of any range that is left free, and against the pure element for any added atoms. That with no reservoir has each cell at the potentials that favour it least, of those that the two crystals allow. A relaxation has settled once its forces are under 0.12 eV/Å and the next step promises under 0.03 eV, or once they are under 0.35 eV/Å and two steps have gained under 0.03 eV.", "check_against_measurements": {"summary": "This method failed its comparison with measurements on such contacts. Against 47 published barriers of cleanly laid contacts on III–V crystals, nearly all pure metals and two on an antimony-covered face, it was 0.30 eV off (root mean square), and 0.19 eV too low on average. The difference between two contacts on one crystal was 0.22 eV off, which is worse than the 0.17 eV of predicting none, though the difference between two semiconductors under one metal did beat that. These compounds, the ordered alloys and interface energies are unchecked. So these values are this method's, and aren't known to be a real contact's.", "properties": {}}, "known_limit": "Where our DFT code holds a lanthanide's 4f shell in the core, it uses pslibrary's PAW files with an added f projector. That projector was set by agreement with VASP, so a repeat in VASP isn't wholly independent.", "notes": ["the 4f electrons of Lu are held in the core, as for a trivalent atom", "every interface is clean and at 0 K; the search lets the outer 3 to 4 Å of each crystal mix, which for a reactive metal can take up most or all of the contact, as that may be only 11 Å thick", "the search is short and can miss the lowest arrangement, and the barriers have no image lowering or band bending", "the k-mesh is shifted to leave out the zone's centre, so states at a band's very edge aren't sampled; a negative barrier means that the Fermi level lies in the band, and its size is rough", "VASP supplied the band edges' small steps from the k-mesh to the true extrema, and the spin–orbit shift"], "caution": "Some of these results are doubtful; see the notes after them.", "electron_barrier_eV": 1.14, "hole_barrier_eV": 1.1, "hse06_band_gap_eV": 2.23, "interface_energy_J_per_m2": 1.09, "interface_energy_with_no_reservoir_J_per_m2": 2.06, "values_are": "means over the cells", "cells_without_a_result": 0, "barrier_standard_error_eV": 0.08, "barrier_standard_error_is": "from the difference between a cell's two interfaces", "chemical_potentials_against_the_elements_eV": {"Ga": -0.53, "P": -0.53, "Lu": -1.19, "B": -0.59}, "cells": [{"contact_face": "(10-10)", "contact_strains_percent": [0.1, -2.7], "area_angstrom2": 105.0, "formula": "B72Ga59Lu44P63", "electron_barrier_eV": 0.98, "hole_barrier_eV": 1.25, "interface_energy_J_per_m2": 1.1, "rough_electron_barriers_at_the_semiconductors_upper_and_lower_faces_from_the_field_in_its_middle_eV": [0.7, 1.26], "k_mesh": [4, 2, 1], "largest_force_eV_per_angstrom": 0.09, "relaxation_settled": true, "thickest_mixed_layer_angstrom": 0.0, "contact_atoms": 116, "contact_atoms_over_3.6_angstrom_from_the_semiconductors": 72, "structure_from_the_learned_potential": {"lattice_angstrom": [[-7.707, 5.45, 0.0], [-3.854, -10.9, 0.0], [3.1, -0.741, 36.297]], "species": ["Lu", "Lu", "Lu", "Lu", "Lu", "Lu", "Lu", "Lu", "Lu", "B", "B", "B", "B", "B", "B", "B", "B", "B", "B", "B", "B", "B", "B", "B", "B", "B", "B", "Lu", "Lu", "Lu", "Lu", "Lu", "Lu", "Lu", "Lu", "Lu", "P", "P", "P", "Ga", "Ga", "P", "P", "P", "P", "Ga", "Ga", "Ga", "P", "P", "Ga", "Ga", "Ga", "Ga", "Ga", "Ga", "Ga", "P", "P", "P", "P", "P", "Ga", "P", "Ga", "P", "Ga", "P", "Ga", "P", "Ga", "P", "Ga", "P", "Ga", "P", "Ga", "P", "Ga", "P", "Ga", "P", "Ga", "P", "Ga", "P", "Ga", "P", "Ga", "P", "Ga", "P", "Ga", "P", "Ga", "P", "Ga", "P", "Ga", "P", "Ga", "P", "Ga", "P", "Ga", "P", "Ga", "P", "Ga", "P", "Ga", "P", "Ga", "P", "Ga", "P", "Ga", "P", "Ga", "P", "Ga", "P", "Ga", "P", "Ga", "P", "Ga", "P", "Ga", "P", "Ga", "P", "P", "P", "P", "P", "P", "Ga", "Ga", "Ga", "Ga", "Ga", "Ga", "Ga", "Ga", "Ga", "Ga", "P", "P", "P", "P", "P", "Ga", "P", "P", "P", "P", "Ga", "Lu", "Lu", "Lu", "Lu", "Lu", "Lu", "Lu", "Lu", "B", "B", "B", "B", "B", "B", "B", "B", "B", "B", "B", "B", "B", "B", "B", "B", "B", "B", "Lu", "Lu", "Lu", "Lu", "Lu", "Lu", "Lu", "Lu", "Lu", "B", "B", "B", "B", "B", "B", "B", "B", "B", "B", "B", "B", "B", "B", "B", "B", "B", "B", "Lu", "Lu", "Lu", "Lu", "Lu", "Lu", "Lu", "Lu", "Lu", "B", "B", "B", "B", "B", "B", "B", "B", "B", "B", "B", "B", "B", "B", "B", "B", "B", "B"], "cartesian_positions_angstrom": [[-5.686, -3.927, -15.535], [-3.112, -5.739, -15.526], [-8.269, -2.147, -15.515], [-7.843, -6.968, -15.514], [-3.557, -0.935, -15.476], [-6.137, 0.893, -15.478], [-10.406, -5.139, -15.476], [-5.252, -8.783, -15.475], [-8.706, 2.704, -15.462], [-5.456, -6.315, -14.626], [-8.037, -4.548, -14.61], [-3.347, -3.357, -14.574], [-5.929, -1.565, -14.564], [-8.507, 0.262, -14.56], [-10.588, -2.703, -14.56], [-3.783, 1.486, -14.523], [-6.353, 3.316, -14.5], [-1.207, -0.322, -14.489], [-6.714, -5.42, -13.855], [-9.315, -3.614, -13.727], [-2.067, -4.283, -13.726], [-7.226, -0.655, -13.732], [-4.156, -7.182, -13.734], [-4.65, -2.457, -13.726], [-2.45, 0.588, -13.683], [-5.102, 2.383, -13.687], [-7.646, 4.245, -13.667], [-6.469, -7.74, -12.798], [-4.91, -0.182, -12.682], [-9.095, -5.98, -12.665], [-9.553, -1.261, -12.651], [-4.396, -4.722, -12.62], [-7.032, -3.259, -12.539], [-7.508, 1.7, -12.545], [-2.356, -1.998, -12.489], [-3.878, -9.605, -12.462], [-7.188, -0.849, -11.643], [-4.18, -7.138, -11.627], [-7.614, 4.16, -11.603], [-2.71, 0.758, -11.5], [-4.91, 2.308, -11.337], [-7.508, -6.808, -10.776], [-2.03, -3.935, -9.963], [-5.805, -3.98, -9.886], [-9.628, -3.888, -9.838], [-3.913, -5.399, -9.61], [-7.82, 0.181, -9.552], [-3.869, -0.25, -9.583], [-5.739, 1.288, -9.426], [-1.822, 1.179, -9.412], [-7.518, 5.47, -9.451], [-7.773, -5.172, -9.286], [-1.908, -2.805, -7.809], [-5.787, -2.731, -7.83], [-9.68, -2.704, -7.786], [-5.797, -8.08, -7.719], [-5.697, 2.738, -7.579], [-7.742, -1.357, -7.775], [-3.861, -6.755, -7.727], [-7.653, 3.993, -7.678], [-3.831, -1.474, -7.655], [-7.704, -6.726, -7.536], [-3.821, -0.011, -5.773], [-5.793, -4.044, -5.825], [-7.712, -5.38, -5.672], [-5.763, 1.312, -5.737], [-0.004, -0.001, -5.782], [-1.905, -4.097, -5.818], [-3.863, -5.414, -5.767], [-5.77, -9.518, -5.812], [-7.705, -0.027, -5.788], [-9.658, -4.052, -5.817], [-5.781, -8.175, -3.854], [-3.854, -1.362, -3.854], [-5.781, -2.725, -3.854], [-7.708, -6.812, -3.854], [-9.634, -2.725, -3.854], [-7.708, 4.088, -3.854], [-1.927, -2.725, -3.854], [-3.854, -6.812, -3.854], [-5.781, 2.725, -3.854], [-7.708, -1.362, -3.854], [-3.854, -5.45, -1.927], [-5.781, -9.538, -1.927], [-3.854, 0.0, -1.927], [-5.781, -4.088, -1.927], [-7.708, 0.0, -1.927], [-9.634, -4.088, -1.927], [-3.854, -10.9, -1.927], [-1.927, -4.088, -1.927], [-7.708, -5.45, -1.927], [-5.781, 1.362, -1.927], [-1.927, -2.725, 0.0], [-3.854, -6.812, 0.0], [-5.781, -8.175, 0.0], [-3.854, -1.362, 0.0], [-5.781, 2.725, 0.0], [-7.708, -1.362, 0.0], [-9.634, -2.725, 0.0], [-7.708, 4.088, 0.0], [-5.781, -2.725, 0.0], [-7.708, -6.812, 0.0], [-3.854, -10.9, 1.927], [-1.927, -4.088, 1.927], [-3.854, -5.45, 1.927], [-5.781, -9.538, 1.927], [-7.708, -5.45, 1.927], [-5.781, 1.362, 1.927], [-7.708, 0.0, 1.927], [-9.634, -4.088, 1.927], [-3.854, 0.0, 1.927], [-5.781, -4.088, 1.927], [-9.634, -2.725, 3.854], [-7.708, 4.088, 3.854], [-1.927, -2.725, 3.854], [-3.854, -6.812, 3.854], [-5.781, -2.725, 3.854], [-7.708, -6.812, 3.854], [-5.781, 2.725, 3.854], [-7.708, -1.362, 3.854], [-5.781, -8.175, 3.854], [-3.854, -1.362, 3.854], [-7.694, 0.017, 5.742], [-9.654, -4.103, 5.765], [-3.865, -10.906, 5.753], [-1.921, -4.09, 5.791], [-3.859, 0.001, 5.762], [-5.782, -4.1, 5.806], [-7.718, -5.447, 5.758], [-5.779, 1.372, 5.815], [-3.854, -5.447, 5.755], [-5.783, -9.538, 5.805], [-7.7, -1.387, 7.63], [-7.751, -6.856, 7.67], [-7.669, 4.089, 7.698], [-3.851, -1.411, 7.686], [-3.871, -6.799, 7.707], [-9.622, -2.689, 7.62], [-1.881, -2.711, 7.695], [-5.81, -8.165, 7.729], [-5.8, -2.777, 7.759], [-5.798, 2.63, 7.822], [-0.094, 0.166, 9.428], [-3.904, -5.247, 9.448], [-3.856, 0.046, 9.471], [-7.646, -5.545, 9.55], [-7.741, -0.281, 9.664], [-9.59, -4.061, 9.6], [-1.845, -4.046, 9.669], [-1.97, 1.541, 9.75], [-5.897, 1.247, 9.801], [-5.871, -3.971, 9.863], [-9.03, -2.313, 11.088], [-8.262, -7.303, 11.328], [-3.878, -1.432, 11.442], [-3.495, -6.561, 11.448], [-7.87, 4.71, 11.576], [-1.767, -2.423, 11.545], [-3.99, -9.106, 12.074], [-3.92, 1.119, 12.228], [-6.441, -1.958, 12.252], [-4.052, -3.954, 12.279], [-6.68, 2.607, 12.251], [-8.65, -4.917, 12.358], [-8.93, 0.07, 12.393], [-5.984, -6.786, 12.408], [-8.824, -2.531, 13.387], [-10.966, -5.626, 13.394], [-8.354, -7.373, 13.408], [-6.265, -4.403, 13.417], [-3.611, -6.208, 13.456], [-4.07, -1.367, 13.455], [-6.651, 0.378, 13.441], [-1.606, -3.242, 13.507], [-5.8, -9.118, 13.558], [-7.532, -3.475, 14.214], [-9.685, -6.53, 14.219], [-5.349, -0.449, 14.225], [-4.97, -5.316, 14.27], [-10.059, -1.637, 14.268], [-7.924, 1.37, 14.285], [-7.064, -8.291, 14.322], [-4.549, -10.121, 14.331], [-2.822, -2.281, 14.315], [-9.896, -4.073, 15.158], [-8.181, 3.78, 15.169], [-5.58, 1.959, 15.182], [-5.185, -2.892, 15.185], [-3.008, 0.161, 15.204], [-7.72, -1.056, 15.197], [-7.315, -5.875, 15.216], [-4.714, -7.699, 15.24], [-2.602, -4.693, 15.234], [-10.074, -1.663, 16.147], [-7.93, 1.376, 16.167], [-9.672, -6.509, 16.146], [-7.534, -3.473, 16.16], [-5.358, -0.449, 16.156], [-7.102, -8.307, 16.185], [-4.951, -5.298, 16.164], [-2.821, -2.269, 16.154], [-4.516, -10.139, 16.155], [-8.802, -2.571, 17.056], [-6.65, 0.463, 17.06], [-8.384, -7.408, 17.075], [-6.246, -4.386, 17.06], [-4.09, -1.355, 17.065], [-5.81, -9.226, 17.086], [-3.663, -6.204, 17.07], [-1.52, -3.167, 17.069], [-10.948, -5.602, 17.064], [-6.446, -1.959, 17.988], [-4.307, 1.071, 18.01], [-6.03, -6.808, 18.012], [-3.883, -3.774, 17.988], [-1.739, -0.749, 18.005], [-3.449, -8.63, 18.006], [-9.011, -0.142, 17.986], [-6.875, 2.888, 18.004], [-8.602, -4.991, 18.006], [-8.799, -2.567, 18.92], [-6.653, 0.465, 18.925], [-8.383, -7.41, 18.964], [-6.24, -4.383, 18.921], [-4.092, -1.355, 18.93], [-5.809, -9.234, 18.957], [-3.661, -6.201, 18.914], [-1.518, -3.167, 18.925], [-10.946, -5.599, 18.958], [-7.523, -3.47, 19.83], [-5.372, -0.454, 19.835], [-7.106, -8.323, 19.869], [-4.951, -5.29, 19.806], [-2.819, -2.266, 19.832], [-4.525, -10.147, 19.865], [-10.072, -1.65, 19.812], [-7.94, 1.373, 19.818], [-9.664, -6.506, 19.874]]}, "structure_relaxed_in_r2scan": {"lattice_angstrom": [[-7.707, 5.45, 0.0], [-3.854, -10.9, 0.0], [3.073, -0.739, 36.366]], "species": ["Lu", "Lu", "Lu", "Lu", "Lu", "Lu", "Lu", "Lu", "Lu", "B", "B", "B", "B", "B", "B", "B", "B", "B", "B", "B", "B", "B", "B", "B", "B", "B", "B", "Lu", "Lu", "Lu", "Lu", "Lu", "Lu", "Lu", "Lu", "Lu", "P", "P", "P", "Ga", "Ga", "P", "P", "P", "P", "Ga", "Ga", "Ga", "P", "P", "Ga", "Ga", "Ga", "Ga", "Ga", "Ga", "Ga", "P", "P", "P", "P", "P", "Ga", "P", "Ga", "P", "Ga", "P", "Ga", "P", "Ga", "P", "Ga", "P", "Ga", "P", "Ga", "P", "Ga", "P", "Ga", "P", "Ga", "P", "Ga", "P", "Ga", "P", "Ga", "P", "Ga", "P", "Ga", "P", "Ga", "P", "Ga", "P", "Ga", "P", "Ga", "P", "Ga", "P", "Ga", "P", "Ga", "P", "Ga", "P", "Ga", "P", "Ga", "P", "Ga", "P", "Ga", "P", "Ga", "P", "Ga", "P", "Ga", "P", "Ga", "P", "Ga", "P", "Ga", "P", "Ga", "P", "P", "P", "P", "P", "P", "Ga", "Ga", "Ga", "Ga", "Ga", "Ga", "Ga", "Ga", "Ga", "Ga", "P", "P", "P", "P", "P", "Ga", "P", "P", "P", "P", "Ga", "Lu", "Lu", "Lu", "Lu", "Lu", "Lu", "Lu", "Lu", "B", "B", "B", "B", "B", "B", "B", "B", "B", "B", "B", "B", "B", "B", "B", "B", "B", "B", "Lu", "Lu", "Lu", "Lu", "Lu", "Lu", "Lu", "Lu", "Lu", "B", "B", "B", "B", "B", "B", "B", "B", "B", "B", "B", "B", "B", "B", "B", "B", "B", "B", "Lu", "Lu", "Lu", "Lu", "Lu", "Lu", "Lu", "Lu", "Lu", "B", "B", "B", "B", "B", "B", "B", "B", "B", "B", "B", "B", "B", "B", "B", "B", "B", "B"], "cartesian_positions_angstrom": [[-5.666, -3.939, -15.565], [-3.098, -5.756, -15.556], [-8.242, -2.152, -15.55], [-7.829, -6.986, -15.506], [-3.524, -0.931, -15.493], [-6.103, 0.897, -15.491], [-10.381, -5.152, -15.505], [-5.241, -8.796, -15.488], [-8.683, 2.698, -15.502], [-5.427, -6.324, -14.664], [-8.023, -4.548, -14.676], [-3.324, -3.359, -14.657], [-5.897, -1.556, -14.608], [-8.469, 0.272, -14.616], [-10.57, -2.711, -14.607], [-3.765, 1.478, -14.545], [-6.342, 3.311, -14.528], [-1.172, -0.316, -14.523], [-6.706, -5.417, -13.86], [-9.285, -3.618, -13.775], [-2.053, -4.289, -13.772], [-7.198, -0.651, -13.768], [-4.135, -7.197, -13.763], [-4.618, -2.467, -13.769], [-2.432, 0.576, -13.691], [-5.083, 2.383, -13.691], [-7.631, 4.234, -13.704], [-6.446, -7.732, -12.792], [-4.868, -0.194, -12.707], [-9.046, -5.982, -12.657], [-9.527, -1.253, -12.689], [-4.369, -4.734, -12.668], [-7.003, -3.249, -12.57], [-7.491, 1.694, -12.574], [-2.362, -2.053, -12.508], [-3.82, -9.591, -12.479], [-7.166, -0.831, -11.64], [-4.158, -7.133, -11.592], [-7.604, 4.174, -11.609], [-2.664, 0.732, -11.513], [-4.889, 2.285, -11.372], [-7.496, -6.857, -10.72], [-2.047, -3.907, -9.951], [-5.825, -3.969, -9.89], [-9.662, -3.912, -9.798], [-3.933, -5.396, -9.644], [-7.837, 0.207, -9.562], [-3.895, -0.242, -9.603], [-5.757, 1.31, -9.44], [-1.854, 1.146, -9.397], [-7.537, 5.444, -9.446], [-7.781, -5.168, -9.284], [-1.932, -2.804, -7.807], [-5.797, -2.73, -7.846], [-9.691, -2.695, -7.788], [-5.806, -8.088, -7.741], [-5.712, 2.743, -7.599], [-7.749, -1.346, -7.774], [-3.877, -6.749, -7.733], [-7.675, 3.987, -7.648], [-3.848, -1.462, -7.648], [-7.713, -6.731, -7.533], [-3.828, -0.007, -5.784], [-5.801, -4.04, -5.82], [-7.718, -5.379, -5.677], [-5.767, 1.321, -5.738], [-0.012, 0.006, -5.786], [-1.919, -4.095, -5.806], [-3.876, -5.414, -5.78], [-5.778, -9.511, -5.807], [-7.712, -0.021, -5.8], [-9.662, -4.048, -5.809], [-5.781, -8.175, -3.854], [-3.854, -1.362, -3.854], [-5.781, -2.725, -3.854], [-7.708, -6.812, -3.854], [-9.634, -2.725, -3.854], [-7.708, 4.088, -3.854], [-1.927, -2.725, -3.854], [-3.854, -6.812, -3.854], [-5.781, 2.725, -3.854], [-7.708, -1.362, -3.854], [-3.854, -5.45, -1.927], [-5.781, -9.538, -1.927], [-3.854, 0.0, -1.927], [-5.781, -4.088, -1.927], [-7.708, 0.0, -1.927], [-9.634, -4.088, -1.927], [-3.854, -10.9, -1.927], [-1.927, -4.088, -1.927], [-7.708, -5.45, -1.927], [-5.781, 1.362, -1.927], [-1.927, -2.725, 0.0], [-3.854, -6.812, 0.0], [-5.781, -8.175, 0.0], [-3.854, -1.362, 0.0], [-5.781, 2.725, 0.0], [-7.708, -1.362, 0.0], [-9.634, -2.725, 0.0], [-7.708, 4.088, 0.0], [-5.781, -2.725, 0.0], [-7.708, -6.812, 0.0], [-3.854, -10.9, 1.927], [-1.927, -4.088, 1.927], [-3.854, -5.45, 1.927], [-5.781, -9.538, 1.927], [-7.708, -5.45, 1.927], [-5.781, 1.362, 1.927], [-7.708, 0.0, 1.927], [-9.634, -4.088, 1.927], [-3.854, 0.0, 1.927], [-5.781, -4.088, 1.927], [-9.634, -2.725, 3.854], [-7.708, 4.088, 3.854], [-1.927, -2.725, 3.854], [-3.854, -6.812, 3.854], [-5.781, -2.725, 3.854], [-7.708, -6.812, 3.854], [-5.781, 2.725, 3.854], [-7.708, -1.362, 3.854], [-5.781, -8.175, 3.854], [-3.854, -1.362, 3.854], [-7.686, 0.02, 5.754], [-9.647, -4.095, 5.762], [-3.858, -10.9, 5.762], [-1.914, -4.082, 5.784], [-3.849, 0.01, 5.767], [-5.782, -4.091, 5.796], [-7.714, -5.45, 5.775], [-5.771, 1.38, 5.811], [-3.851, -5.439, 5.762], [-5.773, -9.52, 5.809], [-7.692, -1.374, 7.638], [-7.739, -6.837, 7.691], [-7.647, 4.094, 7.695], [-3.838, -1.397, 7.672], [-3.853, -6.779, 7.71], [-9.605, -2.684, 7.63], [-1.865, -2.698, 7.696], [-5.798, -8.151, 7.754], [-5.787, -2.766, 7.756], [-5.777, 2.629, 7.842], [-0.063, 0.163, 9.455], [-3.873, -5.214, 9.471], [-3.838, 0.054, 9.476], [-7.622, -5.514, 9.591], [-7.729, -0.272, 9.692], [-9.558, -4.048, 9.601], [-1.814, -4.009, 9.666], [-1.949, 1.532, 9.753], [-5.881, 1.243, 9.795], [-5.854, -3.937, 9.842], [-9.11, -2.32, 11.128], [-8.245, -7.322, 11.317], [-3.902, -1.438, 11.435], [-3.507, -6.546, 11.443], [-7.848, 4.734, 11.62], [-1.773, -2.388, 11.56], [-3.986, -9.094, 12.12], [-3.873, 1.1, 12.256], [-6.443, -1.98, 12.296], [-4.045, -3.94, 12.329], [-6.685, 2.561, 12.21], [-8.636, -4.955, 12.404], [-8.931, 0.04, 12.426], [-5.981, -6.808, 12.446], [-8.818, -2.541, 13.402], [-10.968, -5.599, 13.436], [-8.376, -7.401, 13.406], [-6.271, -4.424, 13.442], [-3.628, -6.223, 13.48], [-4.102, -1.396, 13.469], [-6.652, 0.391, 13.448], [-1.63, -3.253, 13.497], [-5.789, -9.114, 13.617], [-7.535, -3.48, 14.27], [-9.678, -6.517, 14.252], [-5.363, -0.461, 14.268], [-4.963, -5.32, 14.31], [-10.061, -1.638, 14.288], [-7.941, 1.363, 14.309], [-7.082, -8.289, 14.361], [-4.549, -10.092, 14.387], [-2.846, -2.308, 14.328], [-9.902, -4.093, 15.178], [-8.188, 3.781, 15.172], [-5.583, 1.956, 15.188], [-5.189, -2.894, 15.201], [-3.016, 0.148, 15.228], [-7.723, -1.059, 15.209], [-7.325, -5.896, 15.225], [-4.728, -7.704, 15.284], [-2.599, -4.695, 15.245], [-10.078, -1.67, 16.158], [-7.938, 1.383, 16.178], [-9.682, -6.519, 16.167], [-7.546, -3.477, 16.158], [-5.363, -0.456, 16.162], [-7.121, -8.312, 16.205], [-4.952, -5.305, 16.18], [-2.82, -2.268, 16.174], [-4.529, -10.147, 16.188], [-8.806, -2.576, 17.075], [-6.658, 0.457, 17.073], [-8.398, -7.416, 17.11], [-6.257, -4.394, 17.066], [-4.1, -1.366, 17.093], [-5.819, -9.23, 17.117], [-3.668, -6.208, 17.093], [-1.528, -3.172, 17.088], [-10.953, -5.608, 17.091], [-6.452, -1.967, 18.022], [-4.308, 1.059, 18.04], [-6.031, -6.816, 18.044], [-3.88, -3.774, 18.025], [-1.749, -0.761, 18.033], [-3.454, -8.631, 18.031], [-9.02, -0.151, 18.017], [-6.881, 2.89, 18.04], [-8.61, -4.997, 18.041], [-8.813, -2.572, 18.948], [-6.657, 0.464, 18.954], [-8.394, -7.42, 18.989], [-6.249, -4.392, 18.953], [-4.094, -1.356, 18.965], [-5.82, -9.241, 19.008], [-3.667, -6.213, 18.954], [-1.525, -3.168, 18.965], [-10.959, -5.601, 19.008], [-7.535, -3.472, 19.881], [-5.37, -0.459, 19.882], [-7.114, -8.323, 19.916], [-4.96, -5.302, 19.852], [-2.828, -2.265, 19.888], [-4.532, -10.149, 19.913], [-10.079, -1.665, 19.866], [-7.949, 1.369, 19.869], [-9.666, -6.508, 19.927]]}}, {"contact_face": "(11-20)", "contact_strains_percent": [4.1, -2.7], "area_angstrom2": 42.0, "formula": "B27Ga24Lu15P29", "electron_barrier_eV": 1.22, "hole_barrier_eV": 1.01, "interface_energy_J_per_m2": 0.97, "rough_electron_barriers_at_the_semiconductors_upper_and_lower_faces_from_the_field_in_its_middle_eV": [1.36, 1.09], "k_mesh": [4, 4, 1], "largest_force_eV_per_angstrom": 0.088, "relaxation_settled": true, "thickest_mixed_layer_angstrom": 0.5, "contact_atoms": 42, "contact_atoms_over_3.6_angstrom_from_the_semiconductors": 21, "structure_from_the_learned_potential": {"lattice_angstrom": [[3.854, 5.45, 0.0], [-3.854, 5.45, 0.0], [-0.019, -4.004, 37.55]], "species": ["B", "B", "Lu", "Lu", "B", "B", "B", "B", "B", "B", "Lu", "Lu", "B", "P", "Lu", "Lu", "P", "P", "P", "P", "Ga", "Ga", "Ga", "Ga", "P", "P", "Ga", "P", "Ga", "P", "Ga", "P", "Ga", "P", "Ga", "P", "Ga", "P", "Ga", "P", "Ga", "P", "Ga", "P", "Ga", "P", "Ga", "P", "Ga", "P", "Ga", "P", "Ga", "P", "P", "P", "Ga", "Ga", "Ga", "P", "P", "Ga", "Ga", "Ga", "P", "P", "P", "P", "Lu", "B", "B", "Lu", "Lu", "B", "B", "B", "B", "B", "B", "B", "B", "Lu", "Lu", "B", "B", "B", "B", "Lu", "Lu", "B", "B", "B", "B", "Lu", "Lu"], "cartesian_positions_angstrom": [[1.93, 5.303, -15.697], [-1.923, 3.481, -15.695], [0.004, 1.671, -15.669], [0.002, 7.122, -15.671], [1.93, 3.509, -15.666], [-1.924, 5.278, -15.665], [-1.92, 6.306, -14.244], [-1.922, 7.929, -14.218], [1.928, 8.016, -14.164], [1.928, 6.241, -14.084], [0.031, 4.406, -14.046], [-0.028, 9.858, -14.047], [1.927, 5.444, -12.607], [-1.927, 3.536, -12.463], [0.048, 7.145, -12.1], [-0.048, 1.695, -12.094], [-0.802, 9.786, -11.444], [0.808, 4.335, -11.444], [-1.92, 6.757, -9.849], [1.938, 7.015, -9.654], [0.104, 5.504, -9.467], [-0.087, 10.948, -9.466], [-1.921, 8.101, -7.825], [1.936, 8.232, -7.693], [-0.029, 9.516, -7.659], [0.044, 4.07, -7.66], [-0.016, 0.012, -5.756], [-1.924, 6.803, -5.826], [0.024, 5.464, -5.755], [1.931, 6.84, -5.779], [1.927, 2.725, -3.854], [0.0, 9.538, -3.854], [-1.927, 2.725, -3.854], [0.0, 4.088, -3.854], [0.0, 0.0, -1.927], [-1.927, 6.812, -1.927], [0.0, 5.45, -1.927], [1.927, 6.812, -1.927], [-1.927, 8.175, 0.0], [0.0, 9.538, 0.0], [-1.927, 2.725, 0.0], [0.0, 4.088, 0.0], [0.0, 0.0, 1.927], [-1.927, 6.812, 1.927], [0.0, 5.45, 1.927], [1.927, 6.812, 1.927], [1.927, 2.725, 3.854], [0.0, 9.538, 3.854], [-1.927, 2.725, 3.854], [0.0, 4.088, 3.854], [-0.003, 0.006, 5.764], [-1.928, 6.807, 5.778], [-0.003, 5.437, 5.802], [1.92, 6.808, 5.778], [-0.006, 9.539, 7.671], [-0.006, 4.079, 7.751], [-1.926, 8.173, 7.696], [1.914, 8.173, 7.697], [-0.01, 10.926, 9.566], [-1.92, 6.788, 9.618], [1.901, 6.788, 9.618], [-0.01, 5.405, 9.737], [1.945, 8.327, 11.376], [-1.968, 8.327, 11.375], [-0.01, 9.6, 11.486], [-0.01, 4.158, 11.766], [1.784, 7.29, 13.656], [-1.808, 7.291, 13.658], [-0.012, 11.082, 13.75], [0.859, 5.816, 14.601], [-0.883, 5.816, 14.604], [-0.014, 3.323, 15.08], [-0.011, 8.384, 15.374], [1.999, 4.97, 15.57], [-2.025, 4.97, 15.57], [2.03, 6.703, 15.636], [-2.057, 6.703, 15.635], [-1.917, 4.017, 17.042], [1.889, 4.017, 17.044], [1.939, 7.688, 17.066], [-1.967, 7.688, 17.066], [-0.015, 5.838, 17.063], [-0.014, 0.373, 17.078], [1.929, 6.749, 18.673], [-1.956, 6.751, 18.673], [1.915, 4.934, 18.672], [-1.94, 4.936, 18.674], [-0.017, 3.124, 18.638], [-0.013, 8.563, 18.658], [1.908, 4.022, 20.255], [-1.938, 4.019, 20.252], [-1.944, 7.662, 20.264], [1.918, 7.663, 20.256], [-0.017, 0.391, 20.268], [-0.015, 5.845, 20.264]]}, "structure_relaxed_in_r2scan": {"lattice_angstrom": [[3.854, 5.45, 0.0], [-3.854, 5.45, 0.0], [-0.016, -3.984, 37.613]], "species": ["B", "B", "Lu", "Lu", "B", "B", "B", "B", "B", "B", "Lu", "Lu", "B", "P", "Lu", "Lu", "P", "P", "P", "P", "Ga", "Ga", "Ga", "Ga", "P", "P", "Ga", "P", "Ga", "P", "Ga", "P", "Ga", "P", "Ga", "P", "Ga", "P", "Ga", "P", "Ga", "P", "Ga", "P", "Ga", "P", "Ga", "P", "Ga", "P", "Ga", "P", "Ga", "P", "P", "P", "Ga", "Ga", "Ga", "P", "P", "Ga", "Ga", "Ga", "P", "P", "P", "P", "Lu", "B", "B", "Lu", "Lu", "B", "B", "B", "B", "B", "B", "B", "B", "Lu", "Lu", "B", "B", "B", "B", "Lu", "Lu", "B", "B", "B", "B", "Lu", "Lu"], "cartesian_positions_angstrom": [[1.93, 5.311, -15.735], [-1.926, 3.483, -15.74], [-0.014, 1.665, -15.682], [0.034, 7.116, -15.68], [1.926, 3.497, -15.735], [-1.927, 5.262, -15.718], [-1.91, 6.31, -14.348], [-1.912, 7.922, -14.235], [1.924, 8.053, -14.192], [1.922, 6.256, -14.12], [0.083, 4.4, -14.074], [-0.073, 9.86, -14.066], [1.932, 5.496, -12.591], [-1.928, 3.623, -12.499], [0.124, 7.168, -12.059], [-0.145, 1.728, -12.013], [-0.804, 9.774, -11.448], [0.798, 4.33, -11.453], [-1.932, 6.77, -9.849], [1.925, 6.988, -9.628], [0.071, 5.498, -9.473], [-0.077, 10.941, -9.465], [-1.929, 8.099, -7.83], [1.928, 8.217, -7.68], [-0.032, 9.512, -7.652], [0.031, 4.067, -7.657], [-0.015, 0.007, -5.758], [-1.928, 6.806, -5.822], [0.014, 5.458, -5.76], [1.927, 6.833, -5.77], [1.927, 2.725, -3.854], [0.0, 9.538, -3.854], [-1.927, 2.725, -3.854], [0.0, 4.088, -3.854], [0.0, 0.0, -1.927], [-1.927, 6.812, -1.927], [0.0, 5.45, -1.927], [1.927, 6.812, -1.927], [-1.927, 8.175, 0.0], [0.0, 9.538, 0.0], [-1.927, 2.725, 0.0], [0.0, 4.088, 0.0], [0.0, 0.0, 1.927], [-1.927, 6.812, 1.927], [0.0, 5.45, 1.927], [1.927, 6.812, 1.927], [1.927, 2.725, 3.854], [0.0, 9.538, 3.854], [-1.927, 2.725, 3.854], [0.0, 4.088, 3.854], [-0.003, 0.005, 5.762], [-1.925, 6.81, 5.772], [-0.002, 5.433, 5.802], [1.92, 6.811, 5.773], [-0.005, 9.545, 7.669], [-0.004, 4.08, 7.747], [-1.924, 8.171, 7.696], [1.914, 8.172, 7.695], [-0.008, 10.929, 9.564], [-1.913, 6.786, 9.608], [1.898, 6.788, 9.608], [-0.006, 5.393, 9.739], [1.944, 8.329, 11.365], [-1.962, 8.328, 11.363], [-0.01, 9.608, 11.475], [-0.008, 4.153, 11.761], [1.801, 7.291, 13.661], [-1.831, 7.282, 13.662], [-0.023, 11.064, 13.764], [0.854, 5.822, 14.608], [-0.878, 5.818, 14.608], [-0.011, 3.333, 15.065], [-0.015, 8.394, 15.395], [2.006, 4.972, 15.583], [-2.019, 4.975, 15.594], [2.025, 6.721, 15.645], [-2.05, 6.724, 15.642], [-1.927, 4.023, 17.077], [1.905, 4.026, 17.08], [1.923, 7.692, 17.086], [-1.939, 7.691, 17.085], [-0.007, 5.834, 17.068], [-0.015, 0.368, 17.082], [1.93, 6.755, 18.69], [-1.949, 6.758, 18.687], [1.912, 4.941, 18.696], [-1.932, 4.938, 18.692], [-0.009, 3.123, 18.652], [-0.016, 8.571, 18.68], [1.906, 4.032, 20.277], [-1.932, 4.028, 20.279], [-1.944, 7.682, 20.28], [1.923, 7.687, 20.279], [-0.008, 0.396, 20.29], [-0.018, 5.846, 20.292]]}}, {"contact_face": "(0001)", "contact_strains_percent": [-0.7, -2.7], "area_angstrom2": 105.0, "formula": "B72Ga75Lu48P78", "electron_barrier_eV": 1.24, "hole_barrier_eV": 1.0, "interface_energy_J_per_m2": 1.25, "k_mesh": [4, 2, 1], "largest_force_eV_per_angstrom": 0.119, "relaxation_settled": true, "thickest_mixed_layer_angstrom": 0.0, "contact_atoms": 120, "contact_atoms_over_3.6_angstrom_from_the_semiconductors": 96, "structure_from_the_learned_potential": {"lattice_angstrom": [[-7.707, 5.45, 0.0], [-3.854, -10.9, 0.0], [2.429, 3.387, 42.841]], "species": ["B", "B", "B", "B", "B", "B", "B", "B", "B", "B", "B", "B", "B", "B", "B", "B", "B", "B", "B", "B", "B", "B", "B", "B", "Lu", "Lu", "Lu", "Lu", "Lu", "Lu", "Lu", "Lu", "Lu", "Lu", "Lu", "Lu", "P", "P", "P", "P", "P", "P", "Ga", "Ga", "Ga", "Ga", "Ga", "Ga", "P", "Ga", "Ga", "Ga", "P", "P", "Ga", "P", "P", "P", "P", "P", "P", "P", "Ga", "Ga", "Ga", "Ga", "Ga", "Ga", "Ga", "Ga", "Ga", "Ga", "P", "P", "P", "P", "P", "Ga", "P", "Ga", "P", "Ga", "P", "Ga", "P", "Ga", "P", "Ga", "P", "Ga", "P", "Ga", "P", "Ga", "P", "Ga", "P", "Ga", "P", "Ga", "P", "Ga", "P", "Ga", "P", "Ga", "P", "Ga", "P", "Ga", "P", "Ga", "P", "Ga", "P", "Ga", "P", "Ga", "P", "Ga", "P", "Ga", "P", "Ga", "P", "Ga", "P", "Ga", "P", "Ga", "P", "Ga", "P", "Ga", "P", "Ga", "P", "Ga", "P", "Ga", "P", "Ga", "P", "Ga", "P", "Ga", "P", "P", "P", "P", "P", "P", "Ga", "Ga", "Ga", "Ga", "Ga", "Ga", "Ga", "Ga", "Ga", "P", "P", "Ga", "P", "P", "P", "P", "P", "P", "Ga", "P", "P", "Ga", "Ga", "Ga", "Ga", "Ga", "Ga", "Ga", "Ga", "Ga", "P", "P", "P", "P", "P", "P", "P", "Lu", "Lu", "Lu", "Lu", "Lu", "Lu", "Lu", "Lu", "Lu", "Lu", "Lu", "Lu", "B", "B", "B", "B", "B", "B", "B", "B", "B", "B", "B", "B", "B", "B", "B", "B", "B", "B", "B", "B", "B", "B", "B", "B", "Lu", "Lu", "Lu", "Lu", "Lu", "Lu", "Lu", "Lu", "Lu", "Lu", "Lu", "Lu", "B", "B", "B", "B", "B", "B", "B", "B", "B", "B", "B", "B", "B", "B", "B", "B", "B", "B", "B", "B", "B", "B", "B", "B", "Lu", "Lu", "Lu", "Lu", "Lu", "Lu", "Lu", "Lu", "Lu", "Lu", "Lu", "Lu"], "cartesian_positions_angstrom": [[-0.534, -0.309, -17.735], [-3.061, 1.516, -17.721], [-5.139, -9.53, -17.718], [-3.442, -1.685, -17.713], [-5.984, 0.126, -17.712], [-1.633, -1.851, -17.716], [-5.689, 3.306, -17.715], [-4.173, -0.047, -17.713], [-6.658, -6.222, -17.705], [-6.739, 1.79, -17.708], [-10.304, -5.926, -17.707], [-4.803, -6.376, -17.695], [-7.696, -7.727, -17.703], [-8.59, 1.95, -17.69], [-3.739, -4.861, -17.676], [-4.06, -8.017, -17.68], [-4.518, -3.204, -17.672], [-7.418, -4.569, -17.675], [-8.862, -1.227, -17.668], [-1.937, -5.007, -17.664], [-9.21, -4.404, -17.667], [-6.331, -3.048, -17.661], [-7.065, -1.384, -17.66], [-9.935, -2.746, -17.656], [-4.843, 1.62, -16.006], [-2.295, -0.157, -15.957], [-7.544, 3.446, -15.942], [-5.599, -4.768, -15.924], [-11.075, -4.249, -15.917], [-7.777, 0.36, -15.896], [-8.565, -6.133, -15.9], [-2.914, -6.534, -15.87], [-5.261, -1.512, -15.844], [-5.87, -7.802, -15.844], [-2.75, -3.299, -15.831], [-8.113, -2.921, -15.778], [-6.065, 2.492, -13.869], [-5.883, 0.315, -13.831], [-2.007, 1.4, -13.674], [-9.597, -4.061, -13.65], [-5.651, -3.475, -13.596], [-1.726, -4.289, -13.558], [-3.626, -0.633, -13.569], [-7.772, 5.216, -13.567], [-4.022, -5.378, -13.547], [-7.296, -5.344, -13.554], [-8.044, -0.866, -13.492], [-5.802, -8.159, -11.659], [-3.865, -6.8, -11.64], [-1.824, -2.868, -11.553], [-5.772, 3.014, -11.577], [-9.699, -2.854, -11.548], [-7.614, -6.637, -11.586], [-7.783, 4.188, -11.478], [-5.717, -2.674, -11.41], [-3.722, -1.448, -11.425], [-7.758, -1.536, -11.347], [-5.754, 1.405, -9.783], [-1.936, 1.446, -9.663], [-1.913, -4.146, -9.605], [-9.677, -4.145, -9.601], [-5.727, -4.125, -9.586], [-3.833, -5.52, -9.631], [-3.809, 0.056, -9.619], [-7.682, 0.022, -9.595], [-7.68, -5.418, -9.581], [-0.077, 0.033, -9.54], [-5.78, 2.715, -7.767], [-9.613, -2.721, -7.704], [-1.943, -2.729, -7.699], [-5.785, -8.148, -7.696], [-5.745, -2.719, -7.683], [-3.845, -1.33, -7.703], [-7.672, -1.364, -7.691], [-7.718, -6.809, -7.693], [-3.837, -6.829, -7.689], [-7.723, 4.064, -7.684], [-3.853, 0.013, -5.766], [-5.772, -4.092, -5.774], [-7.71, -5.444, -5.767], [-5.78, 1.374, -5.81], [0.003, 0.001, -5.769], [-1.926, -4.091, -5.778], [-3.846, -5.449, -5.769], [-5.778, -9.535, -5.787], [-7.698, 0.004, -5.769], [-9.63, -4.087, -5.782], [-5.781, -8.175, -3.854], [-3.854, -1.362, -3.854], [-5.781, -2.725, -3.854], [-7.708, -6.812, -3.854], [-9.634, -2.725, -3.854], [-7.708, 4.088, -3.854], [-1.927, -2.725, -3.854], [-3.854, -6.812, -3.854], [-5.781, 2.725, -3.854], [-7.708, -1.362, -3.854], [-3.854, -5.45, -1.927], [-5.781, -9.538, -1.927], [-3.854, 0.0, -1.927], [-5.781, -4.088, -1.927], [-7.708, 0.0, -1.927], [-9.634, -4.088, -1.927], [-3.854, -10.9, -1.927], [-1.927, -4.088, -1.927], [-7.708, -5.45, -1.927], [-5.781, 1.362, -1.927], [-1.927, -2.725, 0.0], [-3.854, -6.812, 0.0], [-5.781, -8.175, 0.0], [-3.854, -1.362, 0.0], [-5.781, 2.725, 0.0], [-7.708, -1.362, 0.0], [-9.634, -2.725, 0.0], [-7.708, 4.088, 0.0], [-5.781, -2.725, 0.0], [-7.708, -6.812, 0.0], [-3.854, -10.9, 1.927], [-1.927, -4.088, 1.927], [-3.854, -5.45, 1.927], [-5.781, -9.538, 1.927], [-7.708, -5.45, 1.927], [-5.781, 1.362, 1.927], [-7.708, 0.0, 1.927], [-9.634, -4.088, 1.927], [-3.854, 0.0, 1.927], [-5.781, -4.088, 1.927], [-9.634, -2.725, 3.854], [-7.708, 4.088, 3.854], [-1.927, -2.725, 3.854], [-3.854, -6.812, 3.854], [-5.781, -2.725, 3.854], [-7.708, -6.812, 3.854], [-5.781, 2.725, 3.854], [-7.708, -1.362, 3.854], [-5.781, -8.175, 3.854], [-3.854, -1.362, 3.854], [-7.719, 0.003, 5.763], [-9.637, -4.087, 5.802], [-3.852, -10.897, 5.778], [-1.928, -4.086, 5.782], [-3.856, -0.001, 5.774], [-5.78, -4.09, 5.78], [-7.706, -5.445, 5.766], [-5.787, 1.356, 5.773], [-3.858, -5.454, 5.766], [-5.789, -9.544, 5.797], [-3.887, -6.854, 7.668], [-7.73, -1.379, 7.674], [-7.713, -6.816, 7.685], [-3.842, -1.385, 7.692], [-7.686, 4.114, 7.725], [-5.77, 2.732, 7.68], [-5.796, -2.711, 7.693], [-1.9, -2.707, 7.696], [-9.656, -2.744, 7.753], [-5.807, -8.216, 7.752], [-3.904, -5.389, 9.479], [-7.672, 0.016, 9.546], [-7.75, -5.429, 9.579], [-3.85, -0.087, 9.643], [-5.728, 1.302, 9.559], [-1.948, -4.141, 9.568], [-7.702, 5.468, 9.678], [-5.847, -4.089, 9.607], [-1.939, 1.317, 9.737], [-9.64, -4.038, 9.772], [-7.755, 3.81, 11.374], [-3.854, -6.65, 11.41], [-7.72, -6.831, 11.449], [-5.722, 2.642, 11.45], [-7.59, -1.196, 11.539], [-3.963, -1.516, 11.547], [-5.713, -8.054, 11.534], [-9.583, -2.423, 11.553], [-2.032, -2.911, 11.551], [-5.881, -2.856, 11.607], [-3.91, -5.764, 13.548], [-7.796, -5.941, 13.575], [-7.858, 4.245, 13.584], [-7.438, 0.024, 13.58], [-4.402, -0.477, 13.595], [-5.631, 1.742, 13.634], [-5.906, -4.215, 13.651], [-2.002, -4.06, 13.697], [-5.352, -8.573, 13.832], [-10.008, -4.934, 13.883], [-9.471, -2.763, 13.9], [-2.085, 0.226, 13.923], [-5.427, 3.72, 15.831], [-6.039, -2.598, 15.857], [-8.242, 2.284, 15.876], [-3.758, -7.701, 15.884], [-6.268, -5.906, 15.905], [-8.681, -0.896, 15.931], [-3.501, -4.474, 15.97], [-5.749, 0.455, 15.98], [-3.099, -1.329, 15.985], [-0.256, 0.083, 16.004], [-2.906, 1.849, 15.996], [-8.84, -4.075, 16.076], [-2.373, -2.999, 17.725], [-6.465, 2.17, 17.725], [-9.352, 0.802, 17.728], [-4.224, -2.828, 17.73], [-1.304, -1.478, 17.733], [-7.437, -7.369, 17.731], [-7.201, 3.819, 17.734], [-7.556, 0.64, 17.734], [-5.289, -4.344, 17.732], [-5.603, -7.543, 17.733], [-2.729, -6.172, 17.736], [-4.678, 2.014, 17.736], [-7.835, -2.518, 17.738], [-7.047, -4.198, 17.738], [-10.733, -3.894, 17.742], [-4.864, -9.187, 17.74], [-4.525, -6.025, 17.74], [-3.898, 0.33, 17.744], [-8.157, -5.75, 17.746], [-6.801, -1.02, 17.75], [-9.977, -5.576, 17.755], [-4.968, -1.181, 17.755], [-9.673, -2.378, 17.757], [-2.085, 0.185, 17.766], [-0.25, 0.038, 19.6], [-2.828, 1.856, 19.598], [-3.143, -1.325, 19.598], [-3.462, -4.499, 19.594], [-3.786, -7.681, 19.598], [-5.391, 3.669, 19.604], [-5.719, 0.497, 19.595], [-6.03, -2.683, 19.602], [-6.349, -5.866, 19.597], [-8.282, 2.311, 19.596], [-8.603, -0.864, 19.598], [-8.916, -4.048, 19.6], [-7.212, 3.818, 21.447], [-2.075, 0.184, 21.444], [-2.39, -2.99, 21.446], [-2.712, -6.169, 21.441], [-10.744, -3.903, 21.441], [-4.644, 2.0, 21.448], [-4.963, -1.174, 21.446], [-5.281, -4.353, 21.443], [-5.606, -7.538, 21.442], [-7.531, 0.644, 21.447], [-7.853, -2.537, 21.442], [-8.173, -5.721, 21.444], [-9.989, -5.563, 21.444], [-4.853, -9.197, 21.442], [-1.32, -1.476, 21.447], [-9.345, 0.802, 21.445], [-9.667, -2.38, 21.441], [-7.421, -7.379, 21.445], [-3.892, 0.34, 21.446], [-4.208, -2.833, 21.445], [-4.527, -6.013, 21.442], [-6.458, 2.158, 21.448], [-6.778, -1.017, 21.447], [-7.096, -4.198, 21.443], [-0.258, 0.035, 23.296], [-2.827, 1.848, 23.294], [-3.146, -1.319, 23.304], [-3.456, -4.491, 23.287], [-3.784, -7.68, 23.28], [-5.392, 3.669, 23.302], [-5.713, 0.496, 23.307], [-6.035, -2.681, 23.293], [-6.35, -5.865, 23.284], [-8.274, 2.314, 23.309], [-8.596, -0.859, 23.293], [-8.927, -4.05, 23.283]]}, "structure_relaxed_in_r2scan": {"lattice_angstrom": [[-7.707, 5.45, 0.0], [-3.854, -10.9, 0.0], [2.43, 3.396, 42.933]], "species": ["B", "B", "B", "B", "B", "B", "B", "B", "B", "B", "B", "B", "B", "B", "B", "B", "B", "B", "B", "B", "B", "B", "B", "B", "Lu", "Lu", "Lu", "Lu", "Lu", "Lu", "Lu", "Lu", "Lu", "Lu", "Lu", "Lu", "P", "P", "P", "P", "P", "P", "Ga", "Ga", "Ga", "Ga", "Ga", "Ga", "P", "Ga", "Ga", "Ga", "P", "P", "Ga", "P", "P", "P", "P", "P", "P", "P", "Ga", "Ga", "Ga", "Ga", "Ga", "Ga", "Ga", "Ga", "Ga", "Ga", "P", "P", "P", "P", "P", "Ga", "P", "Ga", "P", "Ga", "P", "Ga", "P", "Ga", "P", "Ga", "P", "Ga", "P", "Ga", "P", "Ga", "P", "Ga", "P", "Ga", "P", "Ga", "P", "Ga", "P", "Ga", "P", "Ga", "P", "Ga", "P", "Ga", "P", "Ga", "P", "Ga", "P", "Ga", "P", "Ga", "P", "Ga", "P", "Ga", "P", "Ga", "P", "Ga", "P", "Ga", "P", "Ga", "P", "Ga", "P", "Ga", "P", "Ga", "P", "Ga", "P", "Ga", "P", "Ga", "P", "Ga", "P", "Ga", "P", "P", "P", "P", "P", "P", "Ga", "Ga", "Ga", "Ga", "Ga", "Ga", "Ga", "Ga", "Ga", "P", "P", "Ga", "P", "P", "P", "P", "P", "P", "Ga", "P", "P", "Ga", "Ga", "Ga", "Ga", "Ga", "Ga", "Ga", "Ga", "Ga", "P", "P", "P", "P", "P", "P", "P", "Lu", "Lu", "Lu", "Lu", "Lu", "Lu", "Lu", "Lu", "Lu", "Lu", "Lu", "Lu", "B", "B", "B", "B", "B", "B", "B", "B", "B", "B", "B", "B", "B", "B", "B", "B", "B", "B", "B", "B", "B", "B", "B", "B", "Lu", "Lu", "Lu", "Lu", "Lu", "Lu", "Lu", "Lu", "Lu", "Lu", "Lu", "Lu", "B", "B", "B", "B", "B", "B", "B", "B", "B", "B", "B", "B", "B", "B", "B", "B", "B", "B", "B", "B", "B", "B", "B", "B", "Lu", "Lu", "Lu", "Lu", "Lu", "Lu", "Lu", "Lu", "Lu", "Lu", "Lu", "Lu"], "cartesian_positions_angstrom": [[-0.548, -0.311, -17.727], [-3.08, 1.508, -17.729], [-5.138, -9.544, -17.731], [-3.439, -1.694, -17.708], [-5.99, 0.128, -17.737], [-1.631, -1.842, -17.714], [-5.681, 3.314, -17.729], [-4.172, -0.036, -17.716], [-6.645, -6.225, -17.718], [-6.747, 1.789, -17.732], [-10.3, -5.926, -17.71], [-4.826, -6.382, -17.709], [-7.697, -7.733, -17.713], [-8.577, 1.951, -17.697], [-3.745, -4.864, -17.69], [-4.07, -8.028, -17.671], [-4.506, -3.203, -17.701], [-7.41, -4.569, -17.686], [-8.875, -1.236, -17.7], [-1.939, -5.024, -17.684], [-9.21, -4.408, -17.678], [-6.328, -3.051, -17.68], [-7.07, -1.388, -17.657], [-9.948, -2.745, -17.687], [-4.869, 1.631, -16.029], [-2.312, -0.148, -15.966], [-7.522, 3.452, -15.964], [-5.589, -4.759, -15.953], [-11.062, -4.255, -15.939], [-7.79, 0.341, -15.939], [-8.542, -6.129, -15.939], [-2.948, -6.541, -15.909], [-5.259, -1.531, -15.88], [-5.891, -7.832, -15.878], [-2.717, -3.322, -15.879], [-8.133, -2.933, -15.821], [-6.045, 2.477, -13.855], [-5.9, 0.294, -13.874], [-2.014, 1.374, -13.666], [-9.596, -4.094, -13.648], [-5.666, -3.494, -13.604], [-1.744, -4.265, -13.55], [-3.632, -0.641, -13.551], [-7.772, 5.209, -13.57], [-4.008, -5.356, -13.551], [-7.314, -5.338, -13.558], [-8.092, -0.828, -13.492], [-5.799, -8.167, -11.658], [-3.864, -6.801, -11.633], [-1.816, -2.862, -11.561], [-5.758, 3.005, -11.576], [-9.694, -2.854, -11.569], [-7.606, -6.646, -11.575], [-7.77, 4.178, -11.47], [-5.718, -2.668, -11.421], [-3.718, -1.454, -11.398], [-7.757, -1.531, -11.346], [-5.752, 1.409, -9.767], [-1.934, 1.446, -9.649], [-1.91, -4.138, -9.599], [-9.674, -4.132, -9.6], [-5.727, -4.115, -9.583], [-3.83, -5.514, -9.641], [-3.809, 0.054, -9.617], [-7.682, 0.02, -9.603], [-7.681, -5.414, -9.592], [-0.07, 0.034, -9.551], [-5.778, 2.72, -7.765], [-9.615, -2.717, -7.711], [-1.941, -2.726, -7.703], [-5.783, -8.142, -7.7], [-5.746, -2.717, -7.687], [-3.844, -1.328, -7.695], [-7.673, -1.36, -7.689], [-7.715, -6.801, -7.694], [-3.838, -6.821, -7.688], [-7.721, 4.07, -7.684], [-3.851, 0.012, -5.768], [-5.773, -4.091, -5.772], [-7.71, -5.445, -5.772], [-5.778, 1.375, -5.804], [0.004, -0.0, -5.774], [-1.925, -4.089, -5.776], [-3.846, -5.449, -5.774], [-5.776, -9.532, -5.786], [-7.698, 0.003, -5.774], [-9.63, -4.083, -5.781], [-5.781, -8.175, -3.854], [-3.854, -1.362, -3.854], [-5.781, -2.725, -3.854], [-7.708, -6.812, -3.854], [-9.634, -2.725, -3.854], [-7.708, 4.088, -3.854], [-1.927, -2.725, -3.854], [-3.854, -6.812, -3.854], [-5.781, 2.725, -3.854], [-7.708, -1.362, -3.854], [-3.854, -5.45, -1.927], [-5.781, -9.538, -1.927], [-3.854, 0.0, -1.927], [-5.781, -4.088, -1.927], [-7.708, 0.0, -1.927], [-9.634, -4.088, -1.927], [-3.854, -10.9, -1.927], [-1.927, -4.088, -1.927], [-7.708, -5.45, -1.927], [-5.781, 1.362, -1.927], [-1.927, -2.725, 0.0], [-3.854, -6.812, 0.0], [-5.781, -8.175, 0.0], [-3.854, -1.362, 0.0], [-5.781, 2.725, 0.0], [-7.708, -1.362, 0.0], [-9.634, -2.725, 0.0], [-7.708, 4.088, 0.0], [-5.781, -2.725, 0.0], [-7.708, -6.812, 0.0], [-3.854, -10.9, 1.927], [-1.927, -4.088, 1.927], [-3.854, -5.45, 1.927], [-5.781, -9.538, 1.927], [-7.708, -5.45, 1.927], [-5.781, 1.362, 1.927], [-7.708, 0.0, 1.927], [-9.634, -4.088, 1.927], [-3.854, 0.0, 1.927], [-5.781, -4.088, 1.927], [-9.634, -2.725, 3.854], [-7.708, 4.088, 3.854], [-1.927, -2.725, 3.854], [-3.854, -6.812, 3.854], [-5.781, -2.725, 3.854], [-7.708, -6.812, 3.854], [-5.781, 2.725, 3.854], [-7.708, -1.362, 3.854], [-5.781, -8.175, 3.854], [-3.854, -1.362, 3.854], [-7.72, 0.0, 5.765], [-9.635, -4.084, 5.798], [-3.851, -10.897, 5.778], [-1.929, -4.087, 5.777], [-3.856, -0.001, 5.774], [-5.78, -4.088, 5.776], [-7.707, -5.446, 5.768], [-5.788, 1.355, 5.767], [-3.859, -5.455, 5.77], [-5.788, -9.543, 5.788], [-3.887, -6.847, 7.667], [-7.732, -1.373, 7.672], [-7.716, -6.812, 7.679], [-3.843, -1.383, 7.678], [-7.686, 4.115, 7.714], [-5.772, 2.734, 7.674], [-5.798, -2.706, 7.691], [-1.901, -2.705, 7.693], [-9.656, -2.74, 7.753], [-5.808, -8.209, 7.742], [-3.9, -5.387, 9.488], [-7.683, 0.017, 9.555], [-7.745, -5.427, 9.578], [-3.857, -0.088, 9.632], [-5.734, 1.302, 9.54], [-1.95, -4.125, 9.56], [-7.699, 5.463, 9.675], [-5.844, -4.082, 9.593], [-1.94, 1.312, 9.7], [-9.638, -4.036, 9.762], [-7.758, 3.815, 11.354], [-3.856, -6.666, 11.4], [-7.709, -6.851, 11.416], [-5.725, 2.647, 11.431], [-7.601, -1.2, 11.532], [-3.975, -1.509, 11.519], [-5.71, -8.08, 11.51], [-9.591, -2.431, 11.561], [-2.042, -2.892, 11.553], [-5.893, -2.86, 11.611], [-3.934, -5.772, 13.545], [-7.763, -6.008, 13.567], [-7.812, 4.215, 13.588], [-7.468, 0.042, 13.58], [-4.396, -0.464, 13.574], [-5.607, 1.725, 13.612], [-5.915, -4.239, 13.632], [-1.996, -4.047, 13.672], [-5.292, -8.638, 13.776], [-9.956, -4.974, 13.898], [-9.486, -2.769, 13.909], [-2.058, 0.188, 13.938], [-5.419, 3.712, 15.851], [-6.039, -2.614, 15.874], [-8.257, 2.292, 15.891], [-3.777, -7.688, 15.91], [-6.281, -5.858, 15.936], [-8.662, -0.917, 15.946], [-3.488, -4.468, 15.962], [-5.742, 0.466, 15.978], [-3.11, -1.312, 15.992], [-0.251, 0.082, 15.99], [-2.876, 1.877, 15.953], [-8.873, -4.051, 16.095], [-2.384, -2.99, 17.723], [-6.463, 2.178, 17.716], [-9.352, 0.805, 17.719], [-4.222, -2.823, 17.699], [-1.304, -1.467, 17.717], [-7.425, -7.367, 17.727], [-7.197, 3.827, 17.716], [-7.548, 0.65, 17.716], [-5.281, -4.34, 17.738], [-5.615, -7.526, 17.727], [-2.722, -6.162, 17.717], [-4.655, 2.021, 17.724], [-7.835, -2.518, 17.743], [-7.066, -4.187, 17.742], [-10.747, -3.894, 17.743], [-4.865, -9.182, 17.726], [-4.531, -6.006, 17.73], [-3.895, 0.358, 17.715], [-8.162, -5.725, 17.742], [-6.781, -1.011, 17.739], [-9.981, -5.568, 17.775], [-4.976, -1.177, 17.745], [-9.675, -2.363, 17.76], [-2.077, 0.2, 17.767], [-0.249, 0.046, 19.626], [-2.83, 1.862, 19.615], [-3.14, -1.318, 19.619], [-3.457, -4.494, 19.616], [-3.789, -7.678, 19.626], [-5.391, 3.675, 19.622], [-5.708, 0.505, 19.614], [-6.032, -2.675, 19.621], [-6.349, -5.861, 19.617], [-8.281, 2.314, 19.614], [-8.601, -0.859, 19.625], [-8.92, -4.044, 19.633], [-7.213, 3.823, 21.474], [-2.075, 0.191, 21.48], [-2.391, -2.984, 21.468], [-2.716, -6.164, 21.469], [-10.75, -3.899, 21.471], [-4.644, 2.006, 21.483], [-4.964, -1.168, 21.476], [-5.283, -4.347, 21.476], [-5.61, -7.533, 21.473], [-7.531, 0.65, 21.475], [-7.852, -2.529, 21.475], [-8.177, -5.717, 21.476], [-9.991, -5.557, 21.478], [-4.854, -9.189, 21.472], [-1.319, -1.467, 21.479], [-9.345, 0.81, 21.482], [-9.668, -2.369, 21.481], [-7.421, -7.372, 21.476], [-3.889, 0.352, 21.471], [-4.206, -2.827, 21.471], [-4.527, -6.003, 21.474], [-6.458, 2.166, 21.477], [-6.778, -1.01, 21.477], [-7.096, -4.189, 21.473], [-0.257, 0.04, 23.342], [-2.823, 1.853, 23.339], [-3.144, -1.31, 23.337], [-3.46, -4.485, 23.332], [-3.782, -7.676, 23.32], [-5.391, 3.67, 23.335], [-5.71, 0.5, 23.34], [-6.03, -2.676, 23.329], [-6.354, -5.867, 23.32], [-8.269, 2.315, 23.346], [-8.596, -0.858, 23.328], [-8.928, -4.047, 23.321]]}}, {"contact_face": "(0001)", "contact_strains_percent": [-2.7, -4.6], "area_angstrom2": 84.0, "formula": "B60Ga55Lu37P58", "electron_barrier_eV": 1.11, "hole_barrier_eV": 1.13, "interface_energy_J_per_m2": 1.06, "k_mesh": [6, 2, 1], "largest_force_eV_per_angstrom": 0.116, "relaxation_settled": true, "thickest_mixed_layer_angstrom": 3.6, "contact_atoms": 97, "contact_atoms_over_3.6_angstrom_from_the_semiconductors": 71, "structure_from_the_learned_potential": {"lattice_angstrom": [[0.0, 5.45, 0.0], [-15.415, 0.0, 0.0], [6.359, 1.215, 40.714]], "species": ["B", "B", "B", "B", "B", "B", "B", "B", "B", "B", "B", "B", "B", "B", "B", "B", "B", "B", "B", "B", "Lu", "Lu", "Lu", "Lu", "Lu", "Lu", "Lu", "Lu", "P", "P", "P", "P", "P", "Ga", "Ga", "Ga", "P", "Ga", "Ga", "Ga", "Ga", "P", "P", "P", "Ga", "P", "P", "P", "P", "Ga", "Ga", "Ga", "Ga", "Ga", "P", "Ga", "Ga", "P", "P", "P", "Ga", "P", "Ga", "P", "Ga", "P", "Ga", "P", "Ga", "P", "Ga", "P", "Ga", "P", "Ga", "P", "Ga", "P", "Ga", "P", "Ga", "P", "Ga", "P", "Ga", "P", "Ga", "P", "Ga", "P", "Ga", "P", "Ga", "P", "Ga", "P", "Ga", "P", "Ga", "P", "Ga", "P", "Ga", "P", "Ga", "P", "Ga", "P", "Ga", "P", "Ga", "P", "Ga", "P", "Ga", "P", "P", "P", "P", "P", "Ga", "Ga", "Ga", "Ga", "Ga", "Ga", "Ga", "Ga", "P", "P", "P", "P", "Lu", "Ga", "P", "Ga", "Ga", "P", "P", "P", "P", "Lu", "Lu", "Lu", "Lu", "Lu", "Lu", "Lu", "Lu", "Ga", "B", "B", "B", "B", "B", "B", "B", "B", "B", "B", "B", "B", "B", "B", "B", "B", "B", "B", "B", "B", "Lu", "Lu", "Lu", "Lu", "Lu", "Lu", "Lu", "Lu", "Lu", "Lu", "B", "B", "B", "B", "B", "B", "B", "B", "B", "B", "B", "B", "B", "B", "B", "B", "B", "B", "B", "B", "Lu", "Lu", "Lu", "Lu", "Lu", "Lu", "Lu", "Lu", "Lu", "Lu"], "cartesian_positions_angstrom": [[-11.404, 0.518, -17.589], [-11.402, 2.313, -17.588], [-9.945, 3.23, -17.62], [-12.881, 3.218, -17.49], [-9.946, 5.053, -17.612], [-12.878, 5.057, -17.481], [-8.472, 2.347, -17.533], [-14.395, 2.326, -17.397], [-8.469, 0.484, -17.524], [-14.4, 0.494, -17.384], [-6.946, 5.043, -17.396], [-0.564, 5.031, -17.293], [-6.952, 3.245, -17.382], [-0.558, 3.246, -17.27], [-5.38, 2.334, -17.288], [-3.776, 5.033, -17.252], [-2.166, 2.33, -17.243], [-3.778, 3.249, -17.244], [-5.381, 0.494, -17.272], [-2.169, 0.492, -17.227], [-7.227, 1.424, -15.661], [-0.39, 1.418, -15.588], [-3.807, 1.418, -15.53], [-5.509, 4.125, -15.459], [-2.104, 4.121, -15.413], [-13.99, 4.108, -15.449], [-9.146, 4.112, -15.482], [-11.635, 1.415, -15.253], [-11.563, 4.224, -14.168], [-9.262, 1.635, -13.88], [-13.87, 1.646, -13.754], [-5.634, 1.529, -13.448], [-2.039, 1.537, -13.416], [-7.496, 5.355, -13.393], [-0.177, 5.366, -13.318], [-3.829, 5.318, -13.254], [-11.54, 3.934, -11.918], [-9.557, 2.641, -11.749], [-13.532, 2.668, -11.674], [-1.924, 2.766, -11.404], [-5.759, 2.764, -11.434], [-7.695, 4.104, -11.472], [0.008, 4.108, -11.413], [-3.842, 4.113, -11.315], [-11.543, 5.416, -9.892], [-9.63, 1.346, -9.763], [-13.461, 1.342, -9.725], [-1.908, 1.372, -9.53], [-5.788, 1.371, -9.553], [-7.708, 5.459, -9.564], [-15.397, 5.475, -9.526], [-3.848, 5.507, -9.453], [-9.66, 2.701, -7.784], [-13.439, 2.706, -7.764], [-11.549, 4.104, -7.858], [-1.906, 2.755, -7.635], [-5.793, 2.748, -7.648], [-7.735, 4.074, -7.679], [-15.373, 4.072, -7.659], [-3.852, 4.084, -7.609], [-11.553, -0.024, -5.83], [-13.458, 1.37, -5.81], [-7.733, 0.005, -5.766], [-9.652, 1.372, -5.819], [-3.853, 0.026, -5.73], [-5.795, 1.355, -5.761], [0.033, 0.01, -5.757], [-1.909, 1.354, -5.756], [-9.634, 2.725, -3.854], [-11.561, 4.088, -3.854], [-5.781, 2.725, -3.854], [-7.708, 4.088, -3.854], [-1.927, 2.725, -3.854], [-3.854, 4.088, -3.854], [-13.488, 2.725, -3.854], [0.0, 4.088, -3.854], [-7.708, 0.0, -1.927], [-9.634, 1.362, -1.927], [-3.854, 0.0, -1.927], [-5.781, 1.362, -1.927], [0.0, 0.0, -1.927], [-1.927, 1.362, -1.927], [-11.561, 0.0, -1.927], [-13.488, 1.362, -1.927], [-5.781, 2.725, 0.0], [-7.708, 4.088, 0.0], [-1.927, 2.725, 0.0], [-3.854, 4.088, 0.0], [-13.488, 2.725, 0.0], [0.0, 4.088, 0.0], [-9.634, 2.725, 0.0], [-11.561, 4.088, 0.0], [-3.854, 0.0, 1.927], [-5.781, 1.362, 1.927], [0.0, 0.0, 1.927], [-1.927, 1.362, 1.927], [-11.561, 0.0, 1.927], [-13.488, 1.362, 1.927], [-7.708, 0.0, 1.927], [-9.634, 1.362, 1.927], [-1.927, 2.725, 3.854], [-3.854, 4.088, 3.854], [-13.488, 2.725, 3.854], [0.0, 4.088, 3.854], [-9.634, 2.725, 3.854], [-11.561, 4.088, 3.854], [-5.781, 2.725, 3.854], [-7.708, 4.088, 3.854], [-0.004, 0.008, 5.77], [-1.929, 1.362, 5.759], [-11.563, -0.029, 5.803], [-13.484, 1.347, 5.772], [-7.718, -0.029, 5.81], [-9.637, 1.336, 5.757], [-3.854, 0.014, 5.764], [-5.796, 1.349, 5.774], [-0.016, 4.096, 7.698], [-3.844, 4.111, 7.692], [-11.574, 4.045, 7.76], [-7.714, 4.054, 7.792], [-5.755, 2.757, 7.649], [-1.93, 2.742, 7.655], [-13.524, 2.73, 7.667], [-9.65, 2.616, 7.701], [-3.814, 5.459, 9.62], [-0.043, 5.425, 9.637], [-11.749, 5.472, 9.669], [-7.566, 5.55, 9.668], [-1.921, 1.391, 9.571], [-13.604, 1.42, 9.605], [-5.684, 1.465, 9.589], [-9.668, 1.237, 9.64], [-9.603, 3.475, 11.055], [-1.914, 2.507, 11.614], [-3.691, 4.227, 11.648], [-5.506, 2.584, 11.646], [-13.704, 2.535, 11.672], [-12.033, 4.336, 11.743], [-0.119, 4.209, 11.688], [-7.208, 4.474, 11.818], [-9.525, 2.077, 13.108], [-13.935, 5.407, 13.786], [-1.933, 5.378, 13.681], [-5.3, 5.375, 13.74], [-11.939, 2.72, 13.967], [-0.229, 2.653, 13.94], [-3.637, 2.644, 13.904], [-7.07, 2.607, 13.999], [-8.609, 5.251, 14.076], [-11.236, 5.446, 14.701], [-0.386, 0.803, 15.624], [-1.977, 3.561, 15.584], [-0.39, 4.474, 15.641], [-3.58, 0.795, 15.588], [-3.58, 4.465, 15.601], [-1.979, 1.718, 15.621], [-5.189, 3.548, 15.643], [-6.773, 0.795, 15.73], [-14.227, 3.564, 15.738], [-5.189, 1.709, 15.667], [-6.756, 4.432, 15.754], [-14.236, 1.729, 15.774], [-12.751, 4.414, 15.973], [-12.76, 0.867, 15.986], [-8.284, 3.531, 15.982], [-8.281, 1.685, 16.0], [-9.782, 4.43, 16.112], [-9.765, 0.81, 16.158], [-11.257, 3.518, 16.192], [-11.247, 1.748, 16.194], [-11.295, 5.354, 17.93], [-9.727, 2.625, 17.894], [-14.345, 5.361, 17.717], [-12.84, 2.635, 17.851], [-1.993, 5.361, 17.541], [-0.451, 2.638, 17.589], [-5.11, 5.356, 17.569], [-3.552, 2.633, 17.521], [-8.179, 5.341, 17.802], [-6.648, 2.626, 17.654], [-9.719, 0.81, 19.698], [-8.169, 3.536, 19.627], [-12.826, 0.816, 19.706], [-11.276, 3.533, 19.728], [-0.475, 0.821, 19.514], [-14.363, 3.546, 19.625], [-3.545, 0.813, 19.415], [-2.005, 3.54, 19.439], [-6.625, 0.814, 19.53], [-5.086, 3.538, 19.452], [-9.721, 4.442, 19.7], [-8.171, 1.712, 19.627], [-12.827, 4.444, 19.709], [-11.277, 1.722, 19.729], [-0.476, 4.444, 19.519], [-14.364, 1.717, 19.627], [-3.546, 4.446, 19.417], [-2.006, 1.722, 19.441], [-6.625, 4.437, 19.534], [-5.087, 1.717, 19.454], [-11.262, 5.356, 21.588], [-9.697, 2.629, 21.557], [-14.384, 5.358, 21.517], [-12.832, 2.632, 21.582], [-2.019, 5.36, 21.321], [-0.502, 2.635, 21.428], [-5.077, 5.356, 21.306], [-3.542, 2.632, 21.272], [-8.139, 5.354, 21.485], [-6.61, 2.629, 21.378]]}, "structure_relaxed_in_r2scan": {"lattice_angstrom": [[0.0, 5.45, 0.0], [-15.415, 0.0, 0.0], [6.352, 1.162, 40.764]], "species": ["B", "B", "B", "B", "B", "B", "B", "B", "B", "B", "B", "B", "B", "B", "B", "B", "B", "B", "B", "B", "Lu", "Lu", "Lu", "Lu", "Lu", "Lu", "Lu", "Lu", "P", "P", "P", "P", "P", "Ga", "Ga", "Ga", "P", "Ga", "Ga", "Ga", "Ga", "P", "P", "P", "Ga", "P", "P", "P", "P", "Ga", "Ga", "Ga", "Ga", "Ga", "P", "Ga", "Ga", "P", "P", "P", "Ga", "P", "Ga", "P", "Ga", "P", "Ga", "P", "Ga", "P", "Ga", "P", "Ga", "P", "Ga", "P", "Ga", "P", "Ga", "P", "Ga", "P", "Ga", "P", "Ga", "P", "Ga", "P", "Ga", "P", "Ga", "P", "Ga", "P", "Ga", "P", "Ga", "P", "Ga", "P", "Ga", "P", "Ga", "P", "Ga", "P", "Ga", "P", "Ga", "P", "Ga", "P", "Ga", "P", "Ga", "P", "P", "P", "P", "P", "Ga", "Ga", "Ga", "Ga", "Ga", "Ga", "Ga", "Ga", "P", "P", "P", "P", "Lu", "Ga", "P", "Ga", "Ga", "P", "P", "P", "P", "Lu", "Lu", "Lu", "Lu", "Lu", "Lu", "Lu", "Lu", "Ga", "B", "B", "B", "B", "B", "B", "B", "B", "B", "B", "B", "B", "B", "B", "B", "B", "B", "B", "B", "B", "Lu", "Lu", "Lu", "Lu", "Lu", "Lu", "Lu", "Lu", "Lu", "Lu", "B", "B", "B", "B", "B", "B", "B", "B", "B", "B", "B", "B", "B", "B", "B", "B", "B", "B", "B", "B", "Lu", "Lu", "Lu", "Lu", "Lu", "Lu", "Lu", "Lu", "Lu", "Lu"], "cartesian_positions_angstrom": [[-11.397, 0.561, -17.627], [-11.398, 2.358, -17.624], [-9.927, 3.272, -17.641], [-12.89, 3.253, -17.469], [-9.927, 5.103, -17.632], [-12.889, 5.115, -17.459], [-8.445, 2.397, -17.536], [-14.411, 2.375, -17.39], [-8.443, 0.527, -17.53], [-14.413, 0.539, -17.374], [-6.929, 5.086, -17.398], [-0.569, 5.083, -17.286], [-6.931, 3.296, -17.386], [-0.57, 3.296, -17.265], [-5.362, 2.383, -17.285], [-3.768, 5.092, -17.253], [-2.174, 2.381, -17.239], [-3.768, 3.3, -17.244], [-5.359, 0.553, -17.276], [-2.175, 0.554, -17.228], [-7.172, 1.47, -15.67], [-0.431, 1.47, -15.582], [-3.811, 1.48, -15.522], [-5.479, 4.201, -15.494], [-2.122, 4.204, -15.438], [-14.027, 4.144, -15.454], [-9.105, 4.144, -15.515], [-11.681, 1.421, -15.286], [-11.573, 4.213, -14.211], [-9.253, 1.618, -13.914], [-13.902, 1.614, -13.751], [-5.636, 1.435, -13.406], [-2.062, 1.446, -13.375], [-7.506, 5.341, -13.41], [-0.202, 5.344, -13.325], [-3.846, 5.27, -13.247], [-11.55, 3.931, -11.973], [-9.566, 2.622, -11.786], [-13.534, 2.652, -11.686], [-1.93, 2.724, -11.401], [-5.774, 2.724, -11.435], [-7.7, 4.073, -11.489], [-0.005, 4.073, -11.421], [-3.852, 4.062, -11.308], [-11.548, 5.404, -9.918], [-9.638, 1.34, -9.775], [-13.468, 1.332, -9.726], [-1.914, 1.345, -9.52], [-5.8, 1.346, -9.545], [-7.724, 5.436, -9.589], [-15.4, 5.451, -9.546], [-3.858, 5.48, -9.467], [-9.667, 2.691, -7.796], [-13.443, 2.696, -7.77], [-11.554, 4.099, -7.866], [-1.91, 2.74, -7.637], [-5.802, 2.734, -7.651], [-7.741, 4.066, -7.686], [-15.377, 4.062, -7.662], [-3.858, 4.068, -7.61], [-11.555, -0.031, -5.843], [-13.46, 1.366, -5.807], [-7.739, -0.004, -5.776], [-9.654, 1.37, -5.819], [-3.856, 0.017, -5.739], [-5.8, 1.348, -5.756], [0.033, 0.002, -5.766], [-1.91, 1.346, -5.75], [-9.634, 2.725, -3.854], [-11.561, 4.088, -3.854], [-5.781, 2.725, -3.854], [-7.708, 4.088, -3.854], [-1.927, 2.725, -3.854], [-3.854, 4.088, -3.854], [-13.488, 2.725, -3.854], [0.0, 4.088, -3.854], [-7.708, 0.0, -1.927], [-9.634, 1.362, -1.927], [-3.854, 0.0, -1.927], [-5.781, 1.362, -1.927], [0.0, 0.0, -1.927], [-1.927, 1.362, -1.927], [-11.561, 0.0, -1.927], [-13.488, 1.362, -1.927], [-5.781, 2.725, 0.0], [-7.708, 4.088, 0.0], [-1.927, 2.725, 0.0], [-3.854, 4.088, 0.0], [-13.488, 2.725, 0.0], [0.0, 4.088, 0.0], [-9.634, 2.725, 0.0], [-11.561, 4.088, 0.0], [-3.854, 0.0, 1.927], [-5.781, 1.362, 1.927], [0.0, 0.0, 1.927], [-1.927, 1.362, 1.927], [-11.561, 0.0, 1.927], [-13.488, 1.362, 1.927], [-7.708, 0.0, 1.927], [-9.634, 1.362, 1.927], [-1.927, 2.725, 3.854], [-3.854, 4.088, 3.854], [-13.488, 2.725, 3.854], [0.0, 4.088, 3.854], [-9.634, 2.725, 3.854], [-11.561, 4.088, 3.854], [-5.781, 2.725, 3.854], [-7.708, 4.088, 3.854], [-0.002, 0.012, 5.772], [-1.928, 1.368, 5.754], [-11.564, -0.022, 5.806], [-13.485, 1.355, 5.77], [-7.717, -0.019, 5.81], [-9.638, 1.347, 5.757], [-3.854, 0.02, 5.764], [-5.792, 1.36, 5.772], [-0.014, 4.101, 7.691], [-3.841, 4.12, 7.687], [-11.573, 4.058, 7.753], [-7.714, 4.073, 7.779], [-5.757, 2.768, 7.658], [-1.928, 2.748, 7.652], [-13.52, 2.733, 7.678], [-9.647, 2.638, 7.708], [-3.812, 5.48, 9.615], [-0.041, 5.437, 9.634], [-11.735, 5.466, 9.683], [-7.576, 5.554, 9.671], [-1.916, 1.402, 9.557], [-13.594, 1.41, 9.601], [-5.689, 1.464, 9.587], [-9.665, 1.247, 9.63], [-9.614, 3.472, 11.076], [-1.913, 2.56, 11.586], [-3.681, 4.25, 11.637], [-5.514, 2.648, 11.617], [-13.701, 2.569, 11.655], [-12.044, 4.335, 11.765], [-0.116, 4.216, 11.679], [-7.195, 4.478, 11.805], [-9.495, 2.139, 13.186], [-13.978, 5.38, 13.864], [-1.941, 5.352, 13.748], [-5.275, 5.355, 13.798], [-11.999, 2.67, 13.998], [-0.247, 2.624, 13.941], [-3.623, 2.619, 13.903], [-7.032, 2.604, 14.008], [-8.614, 5.256, 14.042], [-11.242, 5.406, 14.718], [-0.388, 0.795, 15.621], [-1.975, 3.54, 15.602], [-0.391, 4.455, 15.65], [-3.574, 0.791, 15.592], [-3.572, 4.451, 15.613], [-1.976, 1.714, 15.635], [-5.171, 3.534, 15.666], [-6.752, 0.793, 15.734], [-14.234, 3.544, 15.754], [-5.173, 1.712, 15.681], [-6.735, 4.438, 15.748], [-14.236, 1.721, 15.783], [-12.752, 4.411, 15.986], [-12.754, 0.852, 15.992], [-8.263, 3.54, 15.995], [-8.267, 1.693, 15.999], [-9.772, 4.44, 16.123], [-9.764, 0.808, 16.172], [-11.251, 3.515, 16.206], [-11.244, 1.739, 16.218], [-11.286, 5.349, 17.937], [-9.715, 2.627, 17.898], [-14.337, 5.35, 17.724], [-12.834, 2.629, 17.861], [-1.986, 5.353, 17.55], [-0.436, 2.623, 17.603], [-5.114, 5.349, 17.582], [-3.555, 2.619, 17.538], [-8.18, 5.342, 17.801], [-6.651, 2.626, 17.661], [-9.713, 0.81, 19.74], [-8.166, 3.533, 19.666], [-12.821, 0.813, 19.738], [-11.27, 3.532, 19.772], [-0.476, 0.815, 19.536], [-14.362, 3.54, 19.655], [-3.548, 0.807, 19.436], [-2.007, 3.531, 19.46], [-6.624, 0.808, 19.566], [-5.088, 3.531, 19.476], [-9.714, 4.441, 19.742], [-8.168, 1.711, 19.665], [-12.822, 4.444, 19.741], [-11.27, 1.72, 19.773], [-0.475, 4.44, 19.541], [-14.362, 1.716, 19.658], [-3.547, 4.439, 19.437], [-2.006, 1.72, 19.463], [-6.623, 4.438, 19.569], [-5.09, 1.714, 19.484], [-11.248, 5.353, 21.626], [-9.689, 2.627, 21.599], [-14.394, 5.355, 21.544], [-12.837, 2.63, 21.613], [-2.028, 5.35, 21.336], [-0.509, 2.63, 21.456], [-5.078, 5.348, 21.362], [-3.538, 2.621, 21.318], [-8.126, 5.345, 21.516], [-6.61, 2.62, 21.426]]}}], "notes_on_the_results": {"notes": ["in cell 2 the two interfaces together are rich in the semiconductor's anions, as the search could choose among a face's endings and add atoms; a real contact with fewer to draw on could have another barrier", "in 1 of its 4 cells the two crystals have mixed, so the interface isn't abrupt: the barrier there is that of the mixed layer found, and not of the contact's own crystal and face, and the interface energy includes the heat of that reaction, as far as this thin cell and short search let it go", "the search could add or remove atoms at the chemical potentials given, as if from a reservoir, and the interface energy includes what that gained; had the two crystals been their only source, with pure elements left over, the same cells would give 2.06 J/m², or less if those elements reacted in turn"]}, "run_times": ["structure search with the learned potential PET-MAD, 8 runs (95 to 273 atoms): 451 to 1,764 s each on 16 vCPUs (AMD EPYC).", "r²SCAN relaxation in our DFT code, 3 runs (95 to 238 atoms): 139 to 3,588 s each on 16 vCPUs (AMD EPYC).", "r²SCAN single point in our DFT code, 3 runs (210 to 273 atoms): 302 to 1,481 s each on 60 vCPUs (AMD EPYC, Intel Xeon).", "r²SCAN single point in our DFT code (95 atoms): 261 s on 16 vCPUs (Intel Xeon).", "r²SCAN relaxation in our DFT code (273 atoms): 1,789 s on 60 vCPUs (Intel Xeon)."]}